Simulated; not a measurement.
{"formula": "ZnSc2S4", "space_group": "Fd-3m", "property": "each d shell's own U and V, and the gap and moments with them", "method": {"name": "linear response for U and V in r²SCAN, starting from the crystal as relaxed in r²SCAN", "program": "dft", "settings": {"element": "Sc"}, "run_in": "r²SCAN+U+V", "as_run": ["The DFT code calculated U and V by linear response in r²SCAN, without spin and with no atom moved, and repeated that until they were self-consistent."], "by_quantity": ["band gap: r²SCAN with its own U and V"], "in_general": "U, the repulsion within a d shell, and V, that with the ligands' p shells, come from their occupations' response to shifted levels, self-consistently in r²SCAN, on the ground state's structure and magnetic order. A U belongs to its functional and orbitals, here the 2+ ions'. Gaps missed measured ones by 0.4 eV on average in chlorides, bromides and chalcogenides, and 1 in oxides. MnF₂'s is over 3 eV too narrow. The DFT code calculates the states, their responses and each U and V. Our own scripts take means, gaps and orbitals' shares from its outputs, and the middle of any V that it gives only as a range.", "caveats": ["U and V are calculated, but the orbitals on which they act were chosen here partly for giving gaps nearer to some measured ones, perhaps including this crystal's."]}, "notes": ["The DFT code calculated U and V by linear response in r²SCAN, without spin and with no atom moved, and repeated that until they were self-consistent."], "structure": {"origin_choice": 2, "cell": {"a": 10.491}, "sites": [["Zn", "8a", 0.125, 0.125, 0.125], ["Sc", "16d", 0.5, 0.5, 0.5], ["S", "32e", 0.2545, 0.2545, 0.2545]], "relaxed_in": "r²SCAN", "starting_structure": "a calculated one from the Materials Project"}, "values": {"mean_U_by_linear_response_in_r²SCAN_in_eV": 4.21, "mean_V_to_the_ligands_by_linear_response_in_r²SCAN_in_eV": 0.35, "band_gap_by_r²SCAN+U+V_in_eV": 1.75, "band_gap_by_r²SCAN+U_with_its_own_U_and_no_V_in_eV": 1.72, "largest_moment_of_an_atom_by_r²SCAN+U+V_in_μB": 0}, "notes_on_the_results": {"notes": ["U: Sc 4.21 eV. V: Sc–S 0.35 eV at 2.58 Å.", "Raising the d levels of one Sc atom drives electrons out of its shell at 0.248 per eV with the potential held, and at 0.123 once the other electrons have responded. U is roughly the difference of those two rates' reciprocals.", "Occupations of the natural d orbitals, out of 1: Sc, 1.11 electrons, 0.21 × 2, 0.05 × 3 of each spin.", "Band gap: U and V give 1.75 eV, the same U alone gives 1.72 eV, and plain r²SCAN gives 0.91 eV.", "Within 0.3 eV of the k-mesh's band edges, the valence band is 97% S p, and the conduction band 55% Sc d and 44% other orbitals. Here d is counted on the 2+ ions' orbitals, and the other orbitals are all the rest, such as s bands and the other cations' empty shells."]}, "run_times": {"this_calculation": ["r²SCAN+U+V self-consistent Hubbard parameters by DFPT with ground states and bands (14 atoms, 2×2×2 k-mesh, 4-point q-mesh): 86 s on 4 vCPUs (AMD EPYC)."]}}